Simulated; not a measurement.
{"material": "amorphous Be₀.₉Ca₀.₁O₁ on 4H-SiC", "family": "amorphous insulators on GaN and silicon carbide", "design": {"channel": "4H-SiC", "host": "Be", "guest": "Ca", "share": 0.1, "nitrogen": 0}, "what": "one cell of amorphous Be₀.₉Ca₀.₁O₁", "formula": "Be66Ca7O73", "method": "Quenched from the melt with the learned potential PET-MAD, which also gave the vibrations, and relaxed with its cell in r²SCAN (our DFT code). The gap with vibrations is from one snapshot, so its difference from the gap at rest is noisy. A gap is at Γ. It passes over one filled level for every 20 anions, and up to as many empty ones that are spread over fewer than ten atoms. The optical permittivity is from r²SCAN in VASP.", "check_against_measurements": {"summary": "Barriers for holes were compared with 18 photoemission values from three groups, mostly of simple oxides on GaN. A change of insulator within one group's values was 0.63 eV off, against 1.03 eV for predicting no change, but among the metal oxides alone it was hardly better than predicting no change. Barriers for electrons failed the same check (1.6 eV off, no better than no change), and oxynitrides, the interface's own dipole and the other properties are unchecked.", "properties": {"barrier for holes": {"bar": "missed, with an error in a change of 0.63 eV, where 0.5 was allowed and predicting no change gives 1.03", "least_change_taken_as_resolved": "0.65 eV"}}, "failed": {"barrier for electrons": "an error in a change of 1.63 eV, against a bar of 0.50 and 1.60 for predicting no change"}}, "known_limit": "Against 12 measured cases on GaN and SiC, ten of this method's conduction edges were within about 0.8 eV, as often high as low. MgO's was about 3 eV too low, and that of an oxide of Al and Ti 1.5 eV too high. So a change in the barrier for electrons between insulators was no better than predicting none.", "caveats": ["By our own rule, a cell is partly crystallised if its cations' strongest Bragg peak is over half a perfect crystal's. Glassy ones have 0.15 to 0.4 of it, and some lie between.", "The hybrid's gaps of these glasses can miss those of real films by about 2 eV either way. Silica's is 9.9 eV against a measured 8.9 (Afanas'ev and Stesmans, 2000), and MgO's barriers on GaN are 2.3 eV for holes and 0.1 for electrons, against a measured 1.2 and 2.8 (Supardan and colleagues, 2019)."], "quench_ps": 15.0, "partly_crystallised": false, "density_g_cm3": 2.39, "optical_permittivity_zz": 2.638, "gap_ev": {"r2scan": 4.896, "hse06": 5.979, "dielectric_dependent_pbe0": 7.945, "dielectric_dependent_pbe0_with_vibrations": 7.848}, "cations": {"Be": {"anions_around": 3.591, "median_bond_angstrom": 1.61}, "Ca": {"anions_around": 6.429, "median_bond_angstrom": 2.431}}, "largest_force_left_ev_angstrom": 0.061, "structure_from_learned_potential": {"lattice_angstrom": [[11.22, 0.0, 0.0], [0.0, 11.22, 0.0], [0.0, 0.0, 11.22]], "sites_fractional": [["Ca", 0.5241, 0.9616, 0.8916], ["O", 0.895, 0.9702, 0.7742], ["O", 0.1428, 0.7112, 0.5245], ["Be", 0.0209, 0.4337, 0.659], ["O", 0.6905, 0.4281, 0.2355], ["O", 0.5406, 0.4181, 0.717], ["Be", 0.0086, 0.7258, 0.4731], ["O", 0.455, 0.9665, 0.1556], ["Be", 0.5595, 0.3391, 0.4419], ["O", 0.8226, 0.3595, 0.7965], ["Be", 0.4324, 0.416, 0.1003], ["O", 0.8085, 0.1543, 0.6881], ["O", 0.2829, 0.6999, 0.6859], ["Be", 0.5913, 0.221, 0.0342], ["O", 0.1233, 0.4668, 0.2969], ["O", 0.9901, 0.3033, 0.639], ["O", 0.792, 0.7445, 0.7455], ["Be", 0.9911, 0.7951, 0.2914], ["O", 0.1428, 0.754, 0.9861], ["Be", 0.6123, 0.5331, 0.7559], ["O", 0.3729, 0.6455, 0.4752], ["Be", 0.7985, 0.0714, 0.8098], ["Be", 0.148, 0.6829, 0.6584], ["Ca", 0.3757, 0.52, 0.6523], ["O", 0.6732, 0.993, 0.7582], ["Be", 0.5865, 0.0001, 0.1537], ["O", 0.2802, 0.9084, 0.3085], ["O", 0.2346, 0.6029, 0.1476], ["O", 0.8119, 0.3886, 0.018], ["Be", 0.6164, 0.7495, 0.4243], ["Be", 0.0154, 0.504, 0.0326], ["O", 0.982, 0.8669, 0.4289], ["Be", 0.4864, 0.5776, 0.435], ["Be", 0.0988, 0.3345, 0.325], ["Be", 0.1287, 0.0663, 0.0222], ["Be", 0.5077, 0.8325, 0.2071], ["O", 0.7033, 0.5364, 0.6321], ["O", 0.6312, 0.2681, 0.9142], ["Be", 0.0239, 0.5727, 0.7897], ["Be", 0.283, 0.0302, 0.8163], ["O", 0.9727, 0.523, 0.9064], ["Be", 0.8435, 0.844, 0.4828], ["Be", 0.052, 0.2806, 0.1337], ["O", 0.8403, 0.056, 0.1461], ["O", 0.6587, 0.3119, 0.536], ["O", 0.2346, 0.5358, 0.9176], ["Be", 0.7564, 0.1249, 0.2538], ["O", 0.6462, 0.8435, 0.1558], ["O", 0.9297, 0.3188, 0.2165], ["O", 0.5384, 0.2511, 0.341], ["Be", 0.3734, 0.6357, 0.125], ["Be", 0.7678, 0.2851, 0.9179], ["Be", 0.6112, 0.3073, 0.2234], ["O", 0.7391, 0.8296, 0.3792], ["Be", 0.9135, 0.6862, 0.679], ["Be", 0.5408, 0.1117, 0.3925], ["Be", 0.9396, 0.9601, 0.167], ["O", 0.9958, 0.6046, 0.1297], ["O", 0.3859, 0.1223, 0.813], ["O", 0.7981, 0.1867, 0.376], ["Ca", 0.3615, 0.1929, 0.2237], ["O", 0.1608, 0.0673, 0.4324], ["Be", 0.7595, 0.7869, 0.2432], ["Ca", 0.6642, 0.5299, 0.0517], ["Be", 0.042, 0.9926, 0.4627], ["O", 0.6054, 0.7643, 0.9277], ["O", 0.8741, 0.7134, 0.546], ["Be", 0.1216, 0.6856, 0.1108], ["Be", 0.2277, 0.4016, 0.9984], ["Be", 0.8727, 0.6919, 0.1229], ["Be", 0.2464, 0.6715, 0.9376], ["Be", 0.1975, 0.4641, 0.1719], ["Be", 0.6815, 0.0089, 0.6136], ["Be", 0.7375, 0.6754, 0.6036], ["O", 0.5111, 0.3025, 0.1166], ["O", 0.6229, 0.0866, 0.5156], ["O", 0.5269, 0.8494, 0.3572], ["Be", 0.7484, 0.1141, 0.057], ["Be", 0.7898, 0.8875, 0.7251], ["Be", 0.4929, 0.7038, 0.8776], ["Be", 0.1016, 0.1281, 0.3187], ["Be", 0.8039, 0.3451, 0.1542], ["O", 0.4689, 0.5461, 0.0845], ["Be", 0.9057, 0.2599, 0.3383], ["Be", 0.7984, 0.4876, 0.7247], ["O", 0.9881, 0.0735, 0.5606], ["O", 0.0207, 0.2611, 0.4146], ["Ca", 0.0629, 0.8905, 0.8333], ["Be", 0.024, 0.561, 0.2668], ["O", 0.0443, 0.1737, 0.0506], ["O", 0.73, 0.5487, 0.852], ["O", 0.3934, 0.7607, 0.1736], ["O", 0.0425, 0.0154, 0.2573], ["O", 0.3311, 0.8849, 0.5163], ["O", 0.6374, 0.0447, 0.2838], ["Be", 0.1192, 0.8695, 0.0658], ["O", 0.1015, 0.4057, 0.0715], ["O", 0.4991, 0.4518, 0.4906], ["Be", 0.358, 0.9135, 0.645], ["O", 0.9251, 0.534, 0.6866], ["Be", 0.0121, 0.2073, 0.5411], ["Be", 0.6893, 0.5589, 0.2865], ["O", 0.4603, 0.8547, 0.7149], ["Be", 0.6446, 0.9268, 0.3521], ["O", 0.3036, 0.3821, 0.1191], ["Be", 0.8869, 0.0375, 0.6423], ["O", 0.7157, 0.2278, 0.1546], ["O", 0.0404, 0.7079, 0.7425], ["O", 0.243, 0.3268, 0.875], ["Be", 0.8765, 0.2699, 0.7079], ["O", 0.6231, 0.7466, 0.5651], ["O", 0.0126, 0.9598, 0.0245], ["Ca", 0.2334, 0.6941, 0.3307], ["O", 0.3632, 0.7428, 0.9039], ["O", 0.5971, 0.6214, 0.3673], ["Be", 0.9355, 0.0959, 0.0267], ["Be", 0.1994, 0.4457, 0.8233], ["O", 0.4101, 0.0593, 0.3977], ["Be", 0.2906, 0.7379, 0.546], ["O", 0.8249, 0.1413, 0.937], ["O", 0.7656, 0.6451, 0.2113], ["Be", 0.5393, 0.7509, 0.6704], ["O", 0.0046, 0.665, 0.3473], ["Be", 0.6852, 0.787, 0.036], ["O", 0.8009, 0.7184, 0.0023], ["O", 0.1571, 0.2356, 0.2467], ["O", 0.1381, 0.4896, 0.7091], ["O", 0.7959, 0.9348, 0.5839], ["Be", 0.7493, 0.692, 0.872], ["O", 0.2598, 0.9183, 0.7463], ["Be", 0.4119, 0.9129, 0.3952], ["O", 0.522, 0.641, 0.7565], ["O", 0.8894, 0.8249, 0.1973], ["Be", 0.713, 0.1948, 0.4856], ["Be", 0.1586, 0.9365, 0.235], ["Be", 0.3358, 0.9012, 0.168], ["Be", 0.2729, 0.1972, 0.8665], ["Be", 0.3351, 0.7925, 0.7764], ["Be", 0.61, 0.4334, 0.5924], ["O", 0.6152, 0.0733, 0.0383], ["O", 0.2198, 0.9684, 0.103], ["O", 0.1895, 0.0855, 0.8953], ["Ca", 0.5706, 0.2244, 0.7346], ["Be", 0.8494, 0.4585, 0.9041], ["O", 0.108, 0.8034, 0.1989], ["Be", 0.2773, 0.0056, 0.4217]]}, "structure_after_r2scan": {"lattice_angstrom": [[11.245, 0.128, 0.167], [0.128, 11.01, 0.038], [0.167, 0.038, 11.472]], "sites_fractional": [["Ca", 0.5233, 0.9602, 0.8881], ["O", 0.8922, 0.9689, 0.7773], ["O", 0.1408, 0.707, 0.5232], ["Be", 0.0245, 0.4369, 0.6622], ["O", 0.6856, 0.4296, 0.2302], ["O", 0.5468, 0.4116, 0.7208], ["Be", 0.0081, 0.7221, 0.4729], ["O", 0.4529, 0.975, 0.1597], ["Be", 0.5576, 0.3321, 0.4473], ["O", 0.8333, 0.3625, 0.8048], ["Be", 0.4314, 0.4114, 0.0952], ["O", 0.8128, 0.1595, 0.7065], ["O", 0.2806, 0.6991, 0.6813], ["Be", 0.5976, 0.2199, 0.0376], ["O", 0.1254, 0.4678, 0.2914], ["O", 0.9932, 0.3062, 0.6381], ["O", 0.7935, 0.7509, 0.7537], ["Be", 0.9881, 0.7946, 0.2931], ["O", 0.1455, 0.7554, 0.9892], ["Be", 0.6156, 0.5288, 0.7565], ["O", 0.3721, 0.6422, 0.473], ["Be", 0.8335, 0.0867, 0.8224], ["Be", 0.1461, 0.6838, 0.6561], ["Ca", 0.382, 0.5182, 0.6566], ["O", 0.654, 0.9829, 0.7387], ["Be", 0.5886, 0.9956, 0.1511], ["O", 0.2749, 0.9085, 0.3093], ["O", 0.2382, 0.6034, 0.1454], ["O", 0.8147, 0.3955, 0.0196], ["Be", 0.617, 0.7535, 0.4229], ["Be", 0.0154, 0.5094, 0.0319], ["O", 0.9793, 0.8671, 0.429], ["Be", 0.4902, 0.5768, 0.4385], ["Be", 0.0969, 0.3366, 0.3264], ["Be", 0.133, 0.067, 0.0244], ["Be", 0.51, 0.8339, 0.2169], ["O", 0.7105, 0.5247, 0.6318], ["O", 0.6393, 0.2715, 0.9204], ["Be", 0.0236, 0.5781, 0.79], ["Be", 0.2832, 0.0269, 0.8153], ["O", 0.9751, 0.5313, 0.9085], ["Be", 0.8425, 0.8444, 0.4834], ["Be", 0.0501, 0.2856, 0.1355], ["O", 0.843, 0.0568, 0.1451], ["O", 0.6507, 0.2868, 0.5392], ["O", 0.2376, 0.536, 0.9157], ["Be", 0.7537, 0.1251, 0.2463], ["O", 0.644, 0.8438, 0.157], ["O", 0.9251, 0.3234, 0.2138], ["O", 0.537, 0.2554, 0.3407], ["Be", 0.3758, 0.6369, 0.1262], ["Be", 0.774, 0.2919, 0.924], ["Be", 0.6066, 0.309, 0.2211], ["O", 0.7385, 0.8361, 0.3823], ["Be", 0.9088, 0.6934, 0.6824], ["Be", 0.5301, 0.1132, 0.3718], ["Be", 0.9411, 0.9594, 0.1693], ["O", 0.9963, 0.6081, 0.1306], ["O", 0.3889, 0.1161, 0.8159], ["O", 0.7954, 0.1835, 0.3654], ["Ca", 0.3543, 0.1831, 0.2088], ["O", 0.1501, 0.0698, 0.4302], ["Be", 0.7572, 0.7926, 0.2471], ["Ca", 0.6635, 0.5365, 0.0514], ["Be", 0.0335, 0.9948, 0.4631], ["O", 0.6025, 0.7618, 0.9326], ["O", 0.8723, 0.7095, 0.5473], ["Be", 0.123, 0.6858, 0.1123], ["Be", 0.2285, 0.4021, 0.9948], ["Be", 0.871, 0.6949, 0.1242], ["Be", 0.2499, 0.6722, 0.9383], ["Be", 0.1982, 0.4628, 0.1667], ["Be", 0.6708, 0.9859, 0.603], ["Be", 0.7395, 0.6604, 0.5861], ["O", 0.5093, 0.2964, 0.1186], ["O", 0.6282, 0.0531, 0.4874], ["O", 0.5272, 0.8546, 0.3615], ["Be", 0.7527, 0.1107, 0.0554], ["Be", 0.7812, 0.8926, 0.729], ["Be", 0.494, 0.7025, 0.8768], ["Be", 0.0989, 0.1245, 0.3143], ["Be", 0.8013, 0.3485, 0.1524], ["O", 0.468, 0.5432, 0.0808], ["Be", 0.9003, 0.2649, 0.3343], ["Be", 0.8027, 0.4894, 0.7311], ["O", 0.9762, 0.0795, 0.557], ["O", 0.0081, 0.2744, 0.414], ["Ca", 0.0617, 0.8889, 0.8399], ["Be", 0.0213, 0.5607, 0.2645], ["O", 0.0494, 0.1773, 0.0545], ["O", 0.7302, 0.5506, 0.8514], ["O", 0.3988, 0.7609, 0.1787], ["O", 0.0396, 0.0152, 0.2564], ["O", 0.325, 0.887, 0.5147], ["O", 0.6336, 0.0471, 0.2748], ["Be", 0.1239, 0.8712, 0.0682], ["O", 0.1021, 0.4092, 0.0704], ["O", 0.5083, 0.4512, 0.4994], ["Be", 0.3514, 0.9137, 0.6406], ["O", 0.927, 0.5384, 0.6923], ["Be", 0.0059, 0.2141, 0.5362], ["Be", 0.6883, 0.5598, 0.2834], ["O", 0.4544, 0.8526, 0.7059], ["Be", 0.6443, 0.9482, 0.3759], ["O", 0.3028, 0.3764, 0.1106], ["Be", 0.8801, 0.0399, 0.6438], ["O", 0.7143, 0.2289, 0.1487], ["O", 0.0385, 0.7143, 0.7398], ["O", 0.2434, 0.3251, 0.8749], ["Be", 0.8844, 0.274, 0.714], ["O", 0.6256, 0.7415, 0.5623], ["O", 0.0166, 0.9611, 0.028], ["Ca", 0.2327, 0.6876, 0.331], ["O", 0.3631, 0.7447, 0.8971], ["O", 0.5988, 0.6226, 0.3686], ["Be", 0.9422, 0.0993, 0.0359], ["Be", 0.1993, 0.4467, 0.8249], ["O", 0.4012, 0.0643, 0.3934], ["Be", 0.2887, 0.7365, 0.5427], ["O", 0.8385, 0.1466, 0.9441], ["O", 0.7662, 0.6475, 0.2132], ["Be", 0.5428, 0.7507, 0.6692], ["O", 0.0024, 0.6627, 0.3488], ["Be", 0.6818, 0.7889, 0.0376], ["O", 0.7992, 0.7197, 0.0044], ["O", 0.1533, 0.2351, 0.2481], ["O", 0.1384, 0.491, 0.714], ["O", 0.7998, 0.9342, 0.5869], ["Be", 0.7496, 0.6954, 0.8739], ["O", 0.254, 0.9193, 0.7432], ["Be", 0.4101, 0.9152, 0.4004], ["O", 0.5264, 0.6407, 0.7568], ["O", 0.8889, 0.8265, 0.2002], ["Be", 0.7063, 0.1772, 0.4691], ["Be", 0.1568, 0.9338, 0.236], ["Be", 0.3382, 0.9028, 0.1724], ["Be", 0.2771, 0.1938, 0.8695], ["Be", 0.3342, 0.7909, 0.77], ["Be", 0.6145, 0.4202, 0.5969], ["O", 0.6228, 0.0666, 0.034], ["O", 0.222, 0.9693, 0.1061], ["O", 0.1927, 0.0831, 0.8994], ["Ca", 0.5872, 0.2142, 0.7465], ["Be", 0.8546, 0.4645, 0.9065], ["O", 0.1083, 0.802, 0.2005], ["Be", 0.2685, 0.007, 0.4175]]}, "run_times": ["r²SCAN and HSE06 on the channel's crystal in our DFT code (8 atoms): 8 s on 16 vCPUs (Intel Xeon).", "melt, quench and vibrations of the glass with PET-MAD, 6 runs (146 atoms): 3,150 to 4,422 s each on 4 vCPUs (AMD EPYC).", "r²SCAN relaxation of the glass in our DFT code, 6 runs (146 atoms): 110 to 325 s each on 16 vCPUs (Intel Xeon).", "levels of the glass in our DFT code, once with HSE06 and twice with dielectric-dependent PBE0, 6 runs (146 atoms): 280 to 797 s each on 16 vCPUs (Intel Xeon).", "melt and quench of the insulator on the channel with PET-MAD, 10 runs (318 atoms): 688 to 2,479 s each on 16 vCPUs (AMD EPYC, Intel Xeon).", "r²SCAN relaxation of the stack in our DFT code, 10 runs (414 atoms): 169 to 435 s each on 16 vCPUs (Intel Xeon)."]}